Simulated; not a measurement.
{"formula": "Sc6SnSe3", "space_group": "P2_1/m", "property": "relaxed structure and formation energy", "method": {"name": "r²SCAN", "program": "dft", "known_error": "On compounds other than oxides and halides in our tests, it missed measured formation enthalpies by 0.06 eV per atom and volumes by 1.6% on average. Its competing phases and elements may have used any of our builds. Put on one zero, their energies agreed within 0.13 meV per atom in nine of ten, but about one magnetic run in fifty ended in another state."}, "notes": ["A learned potential took the relaxation's first steps, and DFT finished it. No distortion of lower symmetry was looked for, except any that an order of spins or orbitals brings, so the crystal may be unstable against one.", "The values with spin–orbit coupling rest on a further run, with no atom moved and the spins started along c. All the others leave it out.", "The hull is built from a list of measured and predicted phases of these elements, in the same method. Most of those were relaxed by a learned potential and then loosely by DFT, which in a few left the potential's cell as it was.", "In our tests the cohesive energies of 22 transition metals missed by 0.4 eV per atom on average, and a compound carries its elements' errors in proportion.", "The states at the Fermi level are averaged over about 0.1 eV.", "A label such as Sc1 counts that element's sites, in the structure's order.", "Our list of phases has no other structure of this formula, so none was compared."], "caution": "Some of these results are doubtful; see the notes after them.", "values": {"formation_energy_eV_per_atom": -1.207, "energy_above_hull_meV_per_atom": 98, "cohesive_energy_eV_per_atom": 4.71, "band_gap_eV": 0.0, "states_at_fermi_level_per_eV_per_atom": 0.7, "unenhanced_sommerfeld_coefficient_mJ_per_K2_per_mol_of_atoms": 1.65, "density_g_per_cm3": 4.62, "volume_Å3_per_atom": 22.48, "magnetic_order": "ferrimagnetic", "kind_of_order_is_decided_in_this_method": false, "net_moment_μB_per_formula_unit": 0.46, "formation_energy_with_spin_orbit_eV_per_atom": -1.207, "band_gap_with_spin_orbit_eV": 0.0, "states_at_fermi_level_with_spin_orbit_per_eV_per_atom": 0.7, "dimensions_of_bonding": 3, "is_polar": false, "nearest_neighbours_Å": {"Sc–Se": 2.58, "Sc–Sn": 2.91}, "neighbours": {"Sc1": "3 Se (2 at 2.61 and 1 at 2.79 Å) and 4 Sc (2 at 3.33, 1 at 3.48 and 1 at 3.54 Å)", "Sc2": "4 Se (3 at 2.73 and 1 at 2.78 Å), 4 Sc (2 at 3.29 and 2 at 3.50 Å) and 1 Sn at 3.36 Å", "Sc3": "2 Se at 2.65 Å (95° apart), 3 Sn (2 at 2.92 and 1 at 3.17 Å) and 7 Sc at 3.26 to 3.67 Å", "Sc4": "3 Se (1 at 2.70 and 2 at 2.72 Å), 2 Sn at 2.91 Å and 7 Sc at 3.50 to 3.62 Å", "Sc5": "3 Se (1 at 2.62 and 2 at 2.71 Å), 1 Sn at 3.23 Å and 5 Sc (1 at 3.48, 2 at 3.53 and 2 at 3.56 Å)", "Sc6": "3 Se (1 at 2.58 and 2 at 2.73 Å), 2 Sn at 2.91 Å and 11 Sc at 3.29 to 3.89 Å", "Sn": "9 Sc at 2.91 to 3.36 Å", "Se1": "6 Sc (4 at 2.73, 1 at 2.78 and 1 at 2.79 Å) [SeSc₆ octahedron, angles 73 to 115°]", "Se2": "6 Sc at 2.70 to 2.73 Å [SeSc₆ octahedron, angles 80 to 113°]", "Se3": "6 Sc at 2.58 to 2.65 Å [SeSc₆ octahedron, angles 84 to 96°]"}, "shortest_distances_of_other_pairs_Å": {"Sn–Sn": 3.89}, "lowest_mixture_of_other_formulas": [{"formula": "ScSe", "space_group": "P6_3/mmc", "share_of_atoms": 0.6, "formation_energy_eV_per_atom": -1.836, "structure_is_by_analogy": true}, {"formula": "Sc3Sn", "space_group": "P6_3/mmc", "share_of_atoms": 0.4, "formation_energy_eV_per_atom": -0.509, "structure_is_from": "the Materials Project"}], "energy_above_that_mixture_meV_per_atom": 98}, "structure": {"cell": {"a": 11.207, "b": 3.891, "c": 11.488, "beta": 116.19}, "sites": [["Sc", "2e", 0.0572, 0.25, 0.4182], ["Sc", "2e", 0.1387, 0.25, 0.991], ["Sc", "2e", 0.4078, 0.25, 0.5405], ["Sc", "2e", 0.5739, 0.25, 0.916], ["Sc", "2e", 0.7112, 0.25, 0.2769], ["Sc", "2e", 0.7832, 0.25, 0.7546], ["Sn", "2e", 0.4203, 0.25, 0.2702], ["Se", "2e", 0.0257, 0.25, 0.1635], ["Se", "2e", 0.3265, 0.25, 0.9004], ["Se", "2e", 0.7704, 0.25, 0.5246]], "relaxed_in": "r²SCAN", "before_relaxation": {"source": "a calculated one from the Alexandria database", "space_group": "P2_1/m", "cell": {"a": 11.176, "b": 3.888, "c": 11.548, "beta": 116.15}, "sites": [["Sc", "2e", 0.0519, 0.25, 0.4138], ["Sc", "2e", 0.1382, 0.25, 0.994], ["Sc", "2e", 0.4072, 0.25, 0.5392], ["Sc", "2e", 0.5742, 0.25, 0.9182], ["Sc", "2e", 0.7076, 0.25, 0.2742], ["Sc", "2e", 0.7857, 0.25, 0.7524], ["Sn", "2e", 0.4197, 0.25, 0.2692], ["Se", "2e", 0.0226, 0.25, 0.1634], ["Se", "2e", 0.3246, 0.25, 0.8996], ["Se", "2e", 0.7726, 0.25, 0.5222]]}}, "notes_on_the_results": {"notes": ["Through its 2 to 4 Se, each Sc shares edges with 1 to 3 Sc, and corners with 8 to 14 Sc (Sc–Se–Sc 73 to 178°). That count leaves out Sn.", "The formation energy is relative to hcp Sc (ferromagnetic in r²SCAN, unlike the real metal; the moments lower that metal by about 40 meV per Sc atom), grey Sn and trigonal Se.", "The ScSe in the mixture lies 33 meV per atom below a measured form, which is in space group Fm-3m (COD 1537916).", "The magnetic order is undecided, since the lowest states are too close to rank with confidence. DFT often gives a metal weak moments that the real one lacks, so this one's may not be real."]}, "run_times": {"relaxation_and_ground_state": ["The learned potential PET-MAD, first guess at the structure, which DFT may not use (20 atoms): 9 s on 4 vCPUs (AMD EPYC).", "r²SCAN single point (20 atoms, 24 k-points, spin-polarised): 2.6 min on 4 vCPUs (Intel Xeon).", "r²SCAN single point, 15 runs: from 16 s (20 atoms, 84 k-points, light settings) to 7.7 min (40 atoms, 120 k-points, spin-polarised) on 16 vCPUs (Intel Xeon), summing to 34 min.", "r²SCAN relaxation, 2 runs (20 atoms): 30 s (80 k-points, 5 steps) and 2.8 min (90 k-points, spin-polarised, 6 steps) on 16 vCPUs.", "r²SCAN single point with band energies (40 atoms, 120 k-points, bands at 152 k-points, spin-polarised): 25 min on 16 vCPUs (Intel Xeon).", "r²SCAN single point with density of states (40 atoms, 24 k-points, 192-point k-mesh for the density of states, spin-polarised): 4.4 min on 16 vCPUs (Intel Xeon).", "r²SCAN+SOC single point with density of states (40 atoms, 24 k-points, 192-point k-mesh for the density of states): 24 min on 16 vCPUs (Intel Xeon).", "Together these used 24 vCPU-hours."]}}